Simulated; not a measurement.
{"formula": "Na2ZrSnSe4", "space_group": "P2/m", "property": "band gap", "method": {"name": "HSE06, without phonons or spin–orbit coupling, but for the values that name the coupling", "program": "dft", "known_error": "In our tests on 27 semiconductors to which it gave under 1 eV, HSE06 missed the measured gap by 0.2 eV on average."}, "notes": ["The change that spin–orbit coupling makes to the gap is from HSE06 made self-consistent with it.", "Coordinates of k are in the reciprocal axes of the conventional cell."], "caution": "Some of these results are doubtful; see the notes after them.", "values": {"band_gap_eV": 0.12, "gap_type": "indirect", "valence_top_at": "zone-boundary point k = (0, 0, 0.5)", "conduction_bottom_at": "Γ", "least_direct_gap_eV": 0.35, "least_direct_gap_at": "zone-boundary point k = (0.5, 0, −0.5)", "band_gap_with_spin_orbit_eV": 0.11, "least_direct_gap_with_spin_orbit_eV": 0.33}, "structure": {"cell": {"a": 7.119, "b": 4.013, "c": 7.214, "beta": 108.25}, "sites": [["Na", "1a", 0, 0, 0], ["Na", "1f", 0, 0.5, 0.5], ["Zr", "1e", 0.5, 0.5, 0], ["Sn", "1g", 0.5, 0, 0.5], ["Se", "2m", 0.2768, 0, 0.7745], ["Se", "2n", 0.2699, 0.5, 0.2327]], "relaxed_in": "r²SCAN+rVV10", "starting_structure": "a calculated one from the Alexandria database"}, "ground_state": {"method": "r²SCAN+rVV10", "program": "dft", "energy_above_hull_meV_per_atom": 32, "band_gap_eV": 0.0, "band_gap_with_spin_orbit_eV": 0.0, "magnetic_order": "none"}, "notes_on_the_results": {"notes": ["In so narrow a gap the coupling may have inverted the bands, which this calculation doesn't check.", "The remaining notes are on the crystal's structure and ground state.", "The ground state's bands, in r²SCAN+rVV10, touch or overlap only slightly, and that functional can close a real gap."]}, "run_times": {"this_property": ["HSE06 single point with band energies, 5 runs (8 atoms): from 13 s (80 k-points, bands at 5 k-points) to 52 s (80 k-points, bands at 2 k-points) on 16 vCPUs, summing to 2.7 min.", "HSE06+SOC single point with band energies, 4 runs (8 atoms, 48 k-points): from 3.5 min (bands at 1 k-point) to 4.7 min (bands at 10 k-points) on 16 vCPUs (Intel Xeon), summing to 16 min.", "Together these used 5.1 vCPU-hours."]}}